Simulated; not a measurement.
{"material": "amorphous Ti₄₃Te₅₇ oxide", "family": "optical oxide films and glasses", "design": {"base": "Te", "second": "Ti", "second_percent": 43, "third": null, "third_percent": 0, "fourth": null, "fourth_percent": 0}, "nominal_atomic_percent": {"O": 66.67, "Te": 19.0, "Ti": 14.33}, "method": "One cell of this glass, which learned potentials quenched from the melt and DFT then relaxed. One cell's values scatter about the glass's. Springs kept the hot anions from pairing. So fast a quench leaves more disorder than a real glass has, and the composition may really crystallise or unmix. VASP then calculated the cells in r²SCAN+rVV10 at one k-point, without spin. A cell counts as relaxed if no force is over 0.15 eV/Å. A learned potential proposes how the ions follow a strain or a field, and directions in which it slides are pinned. That can leave one cell's modulus a fifth too high. The moduli are Voigt's averages, an upper bound. Neighbours are counted within 1.32 times the cation's usual distance to its three nearest anions, and their means are over the cations. The mean bond length averages each kind of bond's median. The formation energy is from the elements' crystals and molecules, whose runs had their own cutoff and k-meshes, with no correction. The electrons' responses are plain r²SCAN's. The spectrum is of independent electrons on a finer mesh, with the empty bands raised by HSE06's shift. Tauc's line is fitted where α is 30,000 to 200,000 per cm, and no gap is given where it ends well below the cells' lowest transitions. The index is at 633 nm, from ε∞ in a finite field, with that spectrum's dispersion.", "check_against_measurements": {"summary": "Against measurements on dense films and bulk glasses of oxides and oxynitrides, this method's mean error, and its root-mean-square error in a change, were: density 1% low and 5% (45 cases); Young's modulus 18% low and 21% (29 cases); index 1% high and 3% (34 cases); dielectric constant κ 3% low and 37% (76 cases); Tauc gap 13% low and 23% (31 cases, and 1 with no value). Over amorphous materials of all sorts, they were 1% high and 2% for 50 bond lengths, and 1% high and 13% for 53 coordination numbers. No formation energy or thermal conductivity was compared.", "properties": {"density": {"bar": "met", "least_change_taken_as_resolved": "12%"}, "Young's modulus": {"bar": "missed, with an error in a change of 21% (23% among films), against a bar of 11% and 64% for predicting no change", "least_change_taken_as_resolved": "26%"}, "refractive index": {"bar": "missed, with an error in a change of 4.1% among films, against a bar of 3.5% and 19% for predicting no change", "least_change_taken_as_resolved": "7%"}, "dielectric constant κ": {"bar": "missed, with an error in a change of 37% (45% among films), against a bar of 15% and 90% for predicting no change", "least_change_taken_as_resolved": "57%"}, "Tauc gap": {"bar": "missed, with an error in a change of 23%, against a bar of 9% and 39% for predicting no change", "least_change_taken_as_resolved": "26%"}, "mean bond length": {"bar": "missed, with an error in a change of 2.7% among films, against a bar of 2% and 22% for predicting no change", "least_change_taken_as_resolved": "4%"}, "mean coordination number": {"bar": "missed, with an error in a change of 13% (15% among films), against a bar of 10% and 69% for predicting no change", "least_change_taken_as_resolved": "17%"}}}, "atoms_in_the_cell": {"O": 66, "Te": 19, "Ti": 14}, "density_g_per_cm3": 4.897, "youngs_modulus_gpa": 60.646, "mean_coordination": 4.515, "mean_bond_length_angstrom": 1.946, "formation_energy_ev_per_atom": -2.014, "static_dielectric_constant": 25.685, "refractive_index": 2.275, "tauc_gap_ev": 3.481, "bulk_modulus_gpa": 43.512, "shear_modulus_gpa": 23.92, "electronic_dielectric_constant": 4.851, "hse06_gap_between_levels_at_gamma_ev": 3.632, "failures": [], "structure_from_the_learned_potential": {"cubic_cell_side_angstrom": 11.117, "positions_angstrom": {"O": [[4.248, 6.495, 8.191], [10.876, 4.836, 2.829], [4.292, 2.877, 11.091], [6.858, 10.608, 2.614], [9.829, 2.509, 6.55], [1.239, 6.578, 1.398], [1.413, 6.626, 9.628], [0.522, 10.753, 6.628], [3.929, 5.142, 5.739], [5.374, 0.37, 0.494], [5.55, 6.51, 4.172], [9.505, 8.101, 1.256], [2.637, 8.725, 8.219], [3.219, 9.584, 5.589], [0.694, 9.753, 1.537], [5.187, 0.437, 6.564], [3.472, 0.879, 8.818], [2.345, 3.711, 8.344], [3.744, 4.734, 2.933], [4.462, 2.677, 4.482], [8.836, 8.771, 8.147], [0.38, 1.632, 1.151], [8.886, 1.343, 3.238], [8.524, 5.801, 1.921], [10.243, 7.225, 3.668], [0.571, 7.544, 5.807], [6.769, 1.466, 4.52], [6.984, 9.125, 0.247], [0.268, 3.801, 9.984], [0.742, 1.86, 7.961], [10.184, 6.432, 8.473], [3.652, 9.636, 2.003], [4.347, 2.962, 7.232], [3.096, 2.041, 2.14], [8.672, 3.798, 4.487], [4.561, 7.131, 1.515], [2.919, 7.237, 3.377], [5.409, 8.949, 7.59], [7.088, 7.88, 2.64], [1.854, 4.17, 1.005], [6.251, 5.145, 0.464], [8.451, 4.673, 7.65], [1.776, 0.555, 3.707], [0.51, 9.63, 4.241], [9.345, 10.765, 1.003], [2.62, 1.226, 5.863], [10.869, 4.887, 5.525], [7.163, 2.09, 7.146], [3.503, 5.628, 11.019], [6.789, 9.819, 5.21], [9.052, 9.679, 3.487], [1.889, 5.783, 7.025], [6.579, 4.521, 3.136], [6.536, 10.875, 9.31], [8.523, 3.276, 1.525], [7.473, 6.531, 9.447], [5.167, 4.504, 9.09], [9.073, 0.05, 5.801], [0.002, 9.078, 9.786], [2.589, 0.061, 0.029], [6.188, 2.198, 2.045], [10.342, 5.746, 0.181], [1.614, 3.466, 4.436], [6.383, 3.969, 5.688], [9.623, 0.229, 8.711], [7.192, 2.936, 10.367]], "Te": [[10.757, 0.209, 2.175], [10.179, 8.666, 4.878], [0.373, 3.741, 8.117], [3.787, 8.153, 6.857], [0.636, 7.789, 8.381], [5.455, 2.574, 9.675], [8.384, 6.646, 7.844], [5.175, 6.143, 10.248], [6.614, 10.408, 7.014], [10.649, 3.516, 4.114], [5.312, 0.602, 2.426], [4.587, 8.116, 3.154], [2.301, 9.468, 0.618], [5.517, 9.929, 10.513], [2.258, 2.29, 0.462], [7.491, 6.219, 3.544], [8.063, 4.51, 0.144], [1.382, 5.94, 5.183], [9.291, 9.775, 9.705]], "Ti": [[1.788, 10.676, 5.273], [4.962, 4.571, 4.279], [2.698, 2.118, 4.049], [2.785, 1.831, 7.651], [10.273, 0.753, 7.055], [7.973, 0.013, 4.3], [8.127, 3.435, 6.4], [8.21, 9.203, 1.749], [7.666, 2.734, 3.048], [3.704, 4.853, 7.497], [10.379, 6.526, 1.882], [5.635, 2.2, 6.017], [3.025, 5.897, 1.771], [0.917, 5.385, 10.949]]}}, "structure_relaxed_by_dft": {"cubic_cell_side_angstrom": 11.207, "positions_angstrom": {"O": [[4.282, 6.518, 8.228], [10.935, 4.858, 2.848], [4.303, 2.871, 11.198], [6.929, 10.693, 2.665], [9.907, 2.557, 6.602], [1.256, 6.592, 1.412], [1.386, 6.645, 9.694], [0.514, 10.913, 6.615], [4.028, 5.191, 5.751], [5.464, 0.344, 0.552], [5.606, 6.548, 4.14], [9.599, 8.149, 1.283], [2.624, 8.744, 8.278], [3.21, 9.666, 5.679], [0.715, 9.895, 1.549], [5.253, 0.472, 6.662], [3.485, 0.966, 8.903], [2.38, 3.752, 8.375], [3.797, 4.774, 2.927], [4.506, 2.716, 4.52], [8.891, 8.847, 8.255], [0.373, 1.661, 1.231], [8.919, 1.35, 3.278], [8.572, 5.847, 1.936], [10.372, 7.291, 3.662], [0.58, 7.548, 5.817], [6.8, 1.454, 4.554], [7.132, 9.261, 0.244], [0.337, 3.833, 10.042], [0.767, 1.916, 7.974], [10.228, 6.506, 8.567], [3.635, 9.705, 2.081], [4.379, 2.997, 7.25], [3.107, 2.066, 2.182], [8.754, 3.803, 4.51], [4.578, 7.221, 1.531], [2.943, 7.262, 3.397], [5.379, 9.047, 7.62], [7.153, 7.941, 2.631], [1.881, 4.188, 1.007], [6.266, 5.215, 0.463], [8.488, 4.741, 7.67], [1.756, 0.592, 3.758], [0.545, 9.678, 4.278], [9.437, 10.833, 1.098], [2.698, 1.22, 5.892], [10.961, 4.918, 5.528], [7.241, 2.128, 7.174], [3.536, 5.698, 11.107], [6.826, 9.942, 5.28], [9.118, 9.727, 3.557], [1.936, 5.764, 7.001], [6.647, 4.572, 3.162], [6.518, 10.969, 9.4], [8.53, 3.311, 1.553], [7.505, 6.558, 9.5], [5.163, 4.516, 9.183], [9.132, 0.085, 5.849], [0.017, 9.129, 9.817], [2.69, 0.067, 0.082], [6.214, 2.205, 2.114], [10.441, 5.764, 0.201], [1.635, 3.474, 4.473], [6.451, 3.976, 5.694], [9.755, 0.213, 8.735], [7.178, 2.994, 10.498]], "Te": [[10.855, 0.224, 2.228], [10.313, 8.703, 4.889], [0.431, 3.785, 8.187], [3.774, 8.214, 6.907], [0.625, 7.819, 8.46], [5.461, 2.6, 9.779], [8.44, 6.696, 7.923], [5.195, 6.176, 10.298], [6.619, 10.476, 7.094], [10.726, 3.55, 4.137], [5.391, 0.585, 2.473], [4.589, 8.16, 3.182], [2.331, 9.578, 0.663], [5.61, 9.999, 10.657], [2.287, 2.299, 0.506], [7.53, 6.293, 3.549], [8.064, 4.545, 0.188], [1.384, 5.959, 5.186], [9.409, 9.87, 9.75]], "Ti": [[1.804, 10.782, 5.306], [5.016, 4.58, 4.272], [2.729, 2.136, 4.091], [2.818, 1.868, 7.681], [10.342, 0.8, 7.079], [8.026, 11.192, 4.363], [8.2, 3.476, 6.432], [8.313, 9.278, 1.787], [7.718, 2.737, 3.096], [3.745, 4.891, 7.497], [10.442, 6.565, 1.885], [5.702, 2.222, 6.056], [3.064, 5.936, 1.771], [0.928, 5.41, 11.055]]}}, "run_times": ["melt and quench on the learned potential PET-MAD-S 1.6, 4 runs (99 atoms): 5,686 to 6,747 s each on 4 vCPUs (Intel Xeon).", "r²SCAN+rVV10 relaxation in VASP, 6 runs (99 to 102 atoms): 461 to 3,851 s each on 16 vCPUs (AMD EPYC, Intel Xeon).", "r²SCAN response to a field in VASP, 4 runs (99 to 102 atoms): 1,067 to 1,799 s each on 16 vCPUs (Intel Xeon).", "r²SCAN+rVV10 force constants in VASP, 4 runs (99 to 102 atoms): 490 to 864 s each on 16 vCPUs (AMD EPYC, Intel Xeon).", "r²SCAN+rVV10 elastic constants in VASP, 6 runs (99 to 102 atoms): 972 to 2,303 s each on 16 vCPUs (AMD EPYC, Intel Xeon).", "HSE06 levels in VASP, 4 runs (99 to 102 atoms): 238 to 332 s each on 16 vCPUs (AMD EPYC, Intel Xeon).", "r²SCAN optical spectrum in VASP, 4 runs (99 to 102 atoms): 527 to 937 s each on 16 vCPUs (AMD EPYC, Intel Xeon).", "melt and quench on the learned potential PET-MAD-S 1.6 (with VASP's single points, to correct its pressure), 2 runs (102 atoms): 7,747 to 9,757 s each on 4 vCPUs (AMD EPYC)."]}